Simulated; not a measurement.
{"formula": "CaCu2Ga", "space_group": "P6_3/mmc", "property": "relaxed structure and formation energy", "method": {"name": "r²SCAN", "program": "dft", "known_error": "On alloys and other crystals with few anions or none in our tests, it missed measured formation enthalpies by 0.05 eV per atom and volumes by 1.5% on average. Its competing phases and elements may have used any of our builds. Put on one zero, their energies agreed within 0.13 meV per atom in nine of ten, but about one magnetic run in fifty ended in another state."}, "notes": ["A learned potential took the relaxation's first steps, and DFT finished it. No distortion of lower symmetry was looked for, except any that an order of spins or orbitals brings, so the crystal may be unstable against one.", "The hull is built from a list of measured and predicted phases of these elements, in the same method. Most of those were relaxed by a learned potential and then loosely by DFT, which in a few left the potential's cell as it was.", "In our tests the cohesive energies of 22 transition metals missed by 0.4 eV per atom on average, and a compound carries its elements' errors in proportion.", "The states at the Fermi level are averaged over about 0.1 eV.", "The formation energy is relative to fcc Ca, fcc Cu and α-Ga."], "caution": "Some of these results are doubtful; see the notes after them.", "values": {"formation_energy_eV_per_atom": -0.298, "energy_above_hull_meV_per_atom": 8, "cohesive_energy_eV_per_atom": 3.48, "band_gap_eV": 0.0, "states_at_fermi_level_per_eV_per_atom": 0.36, "unenhanced_sommerfeld_coefficient_mJ_per_K2_per_mol_of_atoms": 0.85, "density_g_per_cm3": 5.22, "volume_Å3_per_atom": 18.82, "magnetic_order": "none", "dimensions_of_bonding": 3, "is_polar": false, "nearest_neighbours_Å": {"Cu–Ga": 2.45, "Ca–Cu": 2.87}, "neighbours": {"Ca": "8 Cu (2 at 2.87 and 6 at 3.19 Å) and 6 Ga at 3.46 Å", "Cu": "3 Ga at 2.45 Å, 3 Cu at 2.54 Å and 4 Ca (1 at 2.87 and 3 at 3.19 Å)", "Ga": "6 Cu at 2.45 Å and 6 Ca at 3.46 Å [distorted icosahedron]"}, "lowest_mixture_of_other_formulas": [{"formula": "CaCu5", "space_group": "P6/mmm", "share_of_atoms": 0.5, "formation_energy_eV_per_atom": -0.115, "structure_is_from": "the Materials Project"}, {"formula": "Ca2CuGa3", "space_group": "Cm", "share_of_atoms": 0.5, "formation_energy_eV_per_atom": -0.496, "structure_is_from": "Alexandria"}], "energy_above_that_mixture_meV_per_atom": 8}, "structure": {"cell": {"a": 4.187, "c": 9.918}, "sites": [["Ca", "2c", "1/3", "2/3", 0.25], ["Cu", "4f", "1/3", "2/3", 0.5398], ["Ga", "2a", 0, 0, 0]], "relaxed_in": "r²SCAN", "before_relaxation": {"source": "a calculated one from the Alexandria database", "space_group": "P6_3/mmc", "cell": {"a": 4.237, "c": 9.911}, "sites": [["Ca", "2c", "1/3", "2/3", 0.25], ["Cu", "4f", "1/3", "2/3", 0.5442], ["Ga", "2a", 0, 0, 0]]}}, "notes_on_the_results": {"notes": ["Another structure of this formula, one built by analogy with a form of SrCu₂Ga, in space group R-3m, lies 5 meV per atom above the crystal, which counts as a tie, and has nearly the same volume.", "No lower state came from starting with parallel spins."]}, "run_times": {"relaxation_and_ground_state": ["The learned potential PET-MAD, first guess at the structure, which DFT may not use (8 atoms): 13 s on 4 vCPUs (Intel Xeon).", "r²SCAN single point, 5 runs (8 atoms): from 8 s (324 k-points, light settings) to 14 s (324 k-points, spin-polarised, light settings) on 4 vCPUs (AMD EPYC), summing to 53 s.", "r²SCAN relaxation (8 atoms, 324 k-points, 5 steps): 15 s on 4 vCPUs (AMD EPYC).", "r²SCAN single point with band energies (8 atoms, 400 k-points, bands at 138 k-points): 22 s on 4 vCPUs (AMD EPYC).", "Together these used 6.9 vCPU-minutes."]}}